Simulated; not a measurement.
{"formula": "Ta2FePtSn2", "space_group": "I-42d", "property": "elastic stiffness", "method": {"name": "r²SCAN, from the stresses under strains of about 1% with the atoms relaxed, at 0 K", "program": "dft", "known_error": "In our tests of r²SCAN on semiconductors and insulators without moments, the bulk modulus was typically 6% from the measured one (167 crystals), and the shear modulus 4%, mostly too high (57)."}, "notes": ["The constants are the independent ones, in Voigt's notation, with x along a and y in the plane of a and b.", "The first three moduli are a polycrystal's, as Hill's means of Reuss's and Voigt's bounds, and they give the sound speeds and the Debye temperature. The hydrostatic bulk modulus is a single crystal's, in the limit of zero pressure. The minimum conductivity is Cahill's estimate of what vibrations alone would carry in the same solid fully disordered, at high temperature, and isn't the crystal's.", "An elastically stable crystal can still have unstable vibrations.", "The values leave out spin–orbit coupling.", "The remaining notes are on the crystal's structure and ground state.", "r²SCAN puts the magnetic metals Cr, Fe and Co too low in energy beside many of their compounds, so one that has been made can seem unstable, most of all where that element is among its competing phases.", "In an intermetallic compound, boride, carbide or silicide of a transition metal, the gap in r²SCAN can be too wide as well as too narrow."], "caution": "The crystal's structure or ground state is in some doubt; see the notes after the results.", "values": {"bulk_modulus_GPa": 182, "shear_modulus_GPa": 81.3, "young_modulus_GPa": 212, "poisson_ratio": 0.31, "elastically_stable": true, "elastic_constants_GPa": {"C11": 293, "C12": 131, "C13": 123, "C33": 295, "C44": 81.9, "C66": 75.0}, "density_g_per_cm3": 12.5, "hydrostatic_bulk_modulus_GPa": 182, "bulk_modulus_bounds_GPa": [182, 182], "shear_modulus_bounds_GPa": [81.2, 81.4], "universal_anisotropy_index": 0.01, "bulk_over_shear_modulus": 2.23, "young_moduli_along_x_y_z_GPa": [215, 215, 224], "linear_compressibilities_along_x_y_z_per_TPa": [1.82, 1.82, 1.88], "longitudinal_sound_speed_km_per_s": 4.81, "transverse_sound_speed_km_per_s": 2.55, "mean_sound_speed_km_per_s": 2.85, "debye_temperature_K": 319, "minimum_lattice_thermal_conductivity_W_per_m_K": 0.78}, "structure": {"cell": {"a": 6.107, "c": 12.094}, "sites": [["Ta", "8d", 0.2348, 0.25, 0.125], ["Fe", "4a", 0, 0, 0], ["Pt", "4b", 0, 0, 0.5], ["Sn", "8d", 0.7638, 0.25, 0.125]], "relaxed_in": "r²SCAN", "starting_structure": "a calculated one from the Open Quantum Materials Database"}, "ground_state": {"method": "r²SCAN", "program": "dft", "energy_above_hull_meV_per_atom": 9, "magnetic_order": "none"}, "notes_on_the_results": {"notes": ["The remaining notes are on the crystal's structure and ground state.", "The crystal lies 9 meV per atom above another structure of this formula, one from our own calculations in space group R3m."]}, "run_times": {"this_property": ["r²SCAN relaxation in a fixed cell for the elastic constants, 2 runs (12 atoms, 75 k-points): 19 s (4 steps) and 22 s (5 steps) on 16 vCPUs (AMD EPYC).", "r²SCAN relaxation in a fixed cell for the elastic constants, 2 runs (12 atoms, 75 k-points, 4 steps): 43 to 45 s each on 4 vCPUs (AMD EPYC).", "Together these used 17 vCPU-minutes."]}}